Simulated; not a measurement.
{"formula": "C9H4Br3N", "space_group": "P2_1/c", "property": "electric field gradients and quadrupole couplings", "method": {"name": "r²SCAN+rVV10", "program": "dft", "known_error": "In our tests on 74 crystals, 83 quadrupole couplings of various elements lay typically 10% from the measured ones, and within 25% four times in five, though small ones can be far off."}, "notes": ["The gradients are for atoms at rest. Vzz is the tensor's principal value of largest size. A coupling is the size of eQVzz/h, for the isotope's tabulated quadrupole moment Q (Stone, IAEA, INDC(NDS)-0833, 2021). A site's number counts its element's sites in the structure's order.", "Our tests had no ²H, and no ¹⁴N in a molecule. Where water or a CH₃, NH₃ or NH₄ group turns, a measured coupling is an average, and can be far smaller.", "The remaining notes are on the crystal's structure and ground state.", "In a crystal of molecules, the gap in r²SCAN+rVV10 was typically 35 to 45% narrower than by G₀W₀ in our tests."], "structure": {"cell": {"a": 3.882, "b": 12.164, "c": 19.736, "beta": 97.87}, "sites": [["C", "4e", -0.0027, 0.0411, 0.1956], ["C", "4e", 0.0283, 0.0806, 0.9028], ["C", "4e", 0.0997, 0.52, 0.3726], ["C", "4e", 0.1549, 0.6595, 0.6367], ["C", "4e", 0.1914, 0.5393, 0.7359], ["C", "4e", 0.2796, 0.6414, 0.7067], ["C", "4e", 0.3107, 0.5207, 0.8058], ["C", "4e", 0.409, 0.1976, 0.6923], ["C", "4e", 0.4893, 0.1001, 0.6591], ["H", "4e", 0.0673, 0.6176, 0.2809], ["H", "4e", 0.1153, 0.095, 0.9565], ["H", "4e", 0.2464, 0.0556, 0.3295], ["H", "4e", 0.2459, 0.259, 0.6638], ["N", "4e", 0.4774, 0.7183, 0.7433], ["Br", "4e", 0.2448, 0.7052, 0.0957], ["Br", "4e", 0.3223, 0.6307, 0.4304], ["Br", "4e", 0.31, 0.0833, 0.5657]], "relaxed_in": "r²SCAN+rVV10", "starting_structure": "a measured one from the Crystallography Open Database"}, "values": {"sites": {"C1": {"Vzz_1e21_V_per_m2": 2.25, "asymmetry": 0.2}, "C2": {"Vzz_1e21_V_per_m2": 2.36, "asymmetry": 0.37}, "C3": {"Vzz_1e21_V_per_m2": -3.35, "asymmetry": 0.58}, "C4": {"Vzz_1e21_V_per_m2": -3.22, "asymmetry": 0.53}, "C5": {"Vzz_1e21_V_per_m2": 2.62, "asymmetry": 0.08}, "C6": {"Vzz_1e21_V_per_m2": 1.82, "asymmetry": 0.67}, "C7": {"Vzz_1e21_V_per_m2": 3.2, "asymmetry": 0.15}, "C8": {"Vzz_1e21_V_per_m2": 2.93, "asymmetry": 0.54}, "C9": {"Vzz_1e21_V_per_m2": -3.35, "asymmetry": 0.56}, "H1": {"Vzz_1e21_V_per_m2": 2.8, "asymmetry": 0.08, "isotope": "2H", "quadrupole_coupling_size_MHz": 0.194, "highest_NQR_line_MHz": 0.149}, "H2": {"Vzz_1e21_V_per_m2": 2.85, "asymmetry": 0.08, "isotope": "2H", "quadrupole_coupling_size_MHz": 0.197, "highest_NQR_line_MHz": 0.151}, "H3": {"Vzz_1e21_V_per_m2": 2.78, "asymmetry": 0.07, "isotope": "2H", "quadrupole_coupling_size_MHz": 0.192, "highest_NQR_line_MHz": 0.148}, "H4": {"Vzz_1e21_V_per_m2": 2.78, "asymmetry": 0.08, "isotope": "2H", "quadrupole_coupling_size_MHz": 0.192, "highest_NQR_line_MHz": 0.148}, "N": {"Vzz_1e21_V_per_m2": -9.57, "asymmetry": 0.25, "isotope": "14N", "quadrupole_coupling_size_MHz": 4.73, "highest_NQR_line_MHz": 3.84}, "Br1": {"Vzz_1e21_V_per_m2": 76.9, "asymmetry": 0.15, "Vzz_axis": "towards a neighbouring C", "isotope": "79Br", "quadrupole_coupling_size_MHz": 574, "highest_NQR_line_MHz": 288}, "Br2": {"Vzz_1e21_V_per_m2": 74.9, "asymmetry": 0.08, "Vzz_axis": "towards a neighbouring C", "isotope": "79Br", "quadrupole_coupling_size_MHz": 559, "highest_NQR_line_MHz": 280}, "Br3": {"Vzz_1e21_V_per_m2": 75.7, "asymmetry": 0.11, "Vzz_axis": "towards a neighbouring C", "isotope": "79Br", "quadrupole_coupling_size_MHz": 565, "highest_NQR_line_MHz": 283}}}, "ground_state": {"method": "r²SCAN+rVV10", "program": "dft", "energy_above_hull_meV_per_atom": 302, "magnetic_order": "none"}, "notes_on_the_results": {"notes": ["By Löwdin's projections, Br1's p orbital along the axis of Vzz holds 1.18 electrons, and the two across it 1.93 each on average; Br2's p orbital along the axis of Vzz holds 1.19 electrons, and the two across it 1.94 each on average; Br3's p orbital along the axis of Vzz holds 1.19 electrons, and the two across it 1.94 each on average. These counts move charge from anions to cations, so they compare only between sites with like neighbours, and to about 0.03 electron. In our tests such counts followed large changes of a gradient, but not always those of about 10%.", "The remaining notes are on the crystal's structure and ground state.", "Its volume ends 5% smaller than in the measured structure from which it began. The calculation leaves out thermal and zero-point expansion."]}, "run_times": {"this_property": ["r²SCAN+rVV10 single point with electric field gradients (68 atoms, 40 k-points): 48 s on 16 vCPUs (Intel Xeon).", "r²SCAN+rVV10 single point (68 atoms, 40 k-points): 83 s on 16 vCPUs (Intel Xeon).", "Together these used 35 vCPU-minutes."]}}